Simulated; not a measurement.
{"formula": "La3GaBr3", "space_group": "Pm-3m", "property": "relaxed structure and formation energy", "method": {"name": "r²SCAN+rVV10", "program": "dft", "known_error": "On compounds with a large volume per atom in our tests, it missed measured formation enthalpies by 0.06 eV per atom and volumes by 1.7% on average. Its competing phases and elements may have used one too. Put on one zero, their energies agreed within 0.13 meV per atom in nine of ten, but about one magnetic run in fifty ended in another state."}, "notes": ["A learned potential took the relaxation's first steps, and DFT finished it. No distortion of lower symmetry was looked for, except any that an order of spins or orbitals brings, so the crystal may be unstable against one.", "The hull is built from a list of measured and predicted phases of these elements, in the same method. Most of those were relaxed by a learned potential and then loosely by DFT, which in a few left the potential's cell as it was.", "The states at the Fermi level are averaged over about 0.1 eV."], "structure": {"cell": {"a": 6.107}, "sites": [["La", "3c", 0, 0.5, 0.5], ["Ga", "1b", 0.5, 0.5, 0.5], ["Br", "3d", 0.5, 0, 0]], "relaxed_in": "r²SCAN+rVV10", "before_relaxation": {"source": "a measured one from the Crystallography Open Database", "space_group": "Pm-3m", "cell": {"a": 6.075}, "sites": [["La", "3c", 0, 0.5, 0.5], ["Ga", "1b", 0.5, 0.5, 0.5], ["Br", "3d", 0.5, 0, 0]]}}, "values": {"formation_energy_eV_per_atom": -1.614, "energy_above_hull_meV_per_atom": 0, "cohesive_energy_eV_per_atom": 4.49, "band_gap_eV": 0.0, "states_at_fermi_level_per_eV_per_atom": 0.23, "unenhanced_sommerfeld_coefficient_mJ_per_K2_per_mol_of_atoms": 0.55, "density_g_per_cm3": 5.29, "volume_Å3_per_atom": 32.53, "magnetic_order": "none", "dimensions_of_bonding": 3, "is_polar": false, "nearest_neighbours_Å": {"La–Br": 3.05, "La–Ga": 3.05}, "neighbours": {"La": "2 Ga at 3.05 Å and 4 Br at 3.05 Å", "Ga": "6 La at 3.05 Å [octahedron]", "Br": "4 La at 3.05 Å"}, "lowest_mixture_of_other_formulas": [{"formula": "La10Ga5Br4", "space_group": "I4/mcm", "share_of_atoms": 0.543, "formation_energy_eV_per_atom": -1.108, "structure_is_from": "the Materials Project"}, {"formula": "La2Br5", "space_group": "P2_1/m", "share_of_atoms": 0.4, "formation_energy_eV_per_atom": -2.213, "structure_is_from": "the Materials Project"}, {"formula": "LaBr", "space_group": "P6_3/mmc", "share_of_atoms": 0.057, "formation_energy_eV_per_atom": -1.605, "structure_is_by_analogy": true}], "energy_above_that_mixture_meV_per_atom": -36}, "measured": ["Measured at an unlisted temperature: a = 6.075 Å (Zheng et al., Journal of Alloys and Compounds 338, 165, 2002; COD 1532436). The relaxed volume is 1.6% larger.", "Measured: volume 32.03 Å³/atom (diffraction)."], "notes_on_the_results": {"notes": ["The formation energy is relative to double hcp La, α-Ga and solid Br₂.", "Another structure of this formula, one built by analogy with a form of La₃GaI₃, in space group I4_132, lies 12 meV per atom above the crystal.", "The relaxed crystal is itself among the listed phases, one from the Materials Project, and the Materials Project or the COD lists a sample in its space group.", "No lower state came from starting with parallel spins."]}, "run_times": {"relaxation_and_ground_state": ["r²SCAN+rVV10 single point, 5 runs (7 atoms): from 6 s (128 k-points, light settings) to 11 s (128 k-points, spin-polarised, light settings) on 4 vCPUs (AMD EPYC), summing to 43 s.", "r²SCAN+rVV10 relaxation (7 atoms, 256 k-points, 4 steps): 12 s on 4 vCPUs (AMD EPYC).", "r²SCAN+rVV10 single point with band energies (7 atoms, 256 k-points, bands at 72 k-points): 14 s on 4 vCPUs (AMD EPYC).", "Together these used 4.6 vCPU-minutes."]}}